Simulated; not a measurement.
{"formula": "Cu2FeO4", "space_group": "Imma", "property": "relaxed structure and formation energy", "method": {"name": "r²SCAN+U (U = 2.5 eV on Fe)", "program": "dft", "known_error": "On oxides and halides with a U in our tests, it missed measured formation enthalpies by 0.03 eV per atom and volumes by 1% on average. Its competing phases and elements may have used any of our builds. Put on one zero, their energies agreed within 0.13 meV per atom in nine of ten, but about one magnetic run in fifty ended in another state."}, "notes": ["A learned potential took the relaxation's first steps, and DFT finished it. No distortion of lower symmetry was looked for, except any that an order of spins or orbitals brings, so the crystal may be unstable against one.", "The hull is built from a list of measured and predicted phases of these elements, in the same method. Most of those were relaxed by a learned potential and then loosely by DFT, which in a few left the potential's cell as it was.", "The energies of the metals with a U, and of O₂, F₂ and Cl₂, each have a shift that is fitted to measured formation enthalpies.", "A label such as Cu1 counts that element's sites, in the structure's order.", "The formation energy is relative to fcc Cu, Fe's fitted energy and O₂'s fitted energy.", "r²SCAN binds monovalent Cu in oxides too weakly against divalent Cu and the metal, by about 0.1 eV for each Cu atom in our test against measurement. So it makes Cu₂O unstable against CuO and Cu, though the real one is stable.", "Its gap is called direct or indirect in the zone of the magnetic cell, which is twice as large as the crystal's primitive cell and folds its bands.", "r²SCAN+U can choose the wrong magnetic order, or give one to a crystal that really has none."], "caution": "Some of these results are doubtful; see the notes after them.", "structure": {"cell": {"a": 6.06, "b": 6.039, "c": 7.828}, "sites": [["Cu", "4c", 0.25, 0.25, 0.25], ["Cu", "4e", 0, 0.25, 0.6195], ["Fe", "4a", 0, 0, 0], ["O", "8h", 0, 0.0287, 0.2544], ["O", "8i", 0.2202, 0.25, -0.0018]], "relaxed_in": "r²SCAN+U (U = 2.5 eV on Fe)", "before_relaxation": {"source": "a calculated one, made by putting other elements into a structure from the Materials Project or the Crystallography Open Database and relaxing it with the learned potential PET-OMat", "space_group": "Imma", "cell": {"a": 5.956, "b": 5.969, "c": 8.33}, "sites": [["Cu", "4c", 0.25, 0.25, 0.25], ["Cu", "4e", 0, 0.25, 0.6264], ["Fe", "4a", 0, 0, 0], ["O", "8h", 0, 0.0205, 0.2428], ["O", "8i", 0.229, 0.25, 0.0082]]}}, "values": {"formation_energy_eV_per_atom": -1.025, "energy_above_hull_meV_per_atom": 80, "band_gap_eV": 0.07, "gap_is_direct": false, "least_direct_gap_eV": 0.16, "density_g_per_cm3": 5.73, "volume_Å3_per_atom": 10.23, "magnetic_order": "antiferromagnetic", "kind_of_order_is_decided_in_this_method": true, "net_moment_μB_per_formula_unit": 0.0, "dimensions_of_bonding": 3, "is_polar": false, "nearest_neighbours_Å": {"Cu–O": 1.93, "Fe–O": 2.0}, "neighbours": {"Cu1": "6 O (2 at 1.98 and 4 at 2.02 Å) [CuO₆ octahedron, angles 83 to 97°]", "Cu2": "4 O (2 at 1.93 and 2 at 1.95 Å) [CuO₄ tetrahedron, angles 104 to 123°]", "Fe": "6 O (2 at 2.00 and 4 at 2.01 Å) [FeO₆ octahedron, angles 83 to 97°]", "O1": "3 Cu (1 at 1.95 and 2 at 2.02 Å) and 1 Fe at 2.00 Å", "O2": "2 Cu at 1.93 and 1.98 Å and 2 Fe at 2.01 Å"}, "shortest_distances_of_other_pairs_Å": {"Cu–Fe": 2.9, "Fe–Fe": 3.02, "Cu–Cu": 3.03}, "lowest_mixture_of_other_formulas": [{"formula": "Cu3O4", "space_group": "P2_1/c", "share_of_atoms": 0.5, "formation_energy_eV_per_atom": -0.753, "structure_is_by_analogy": true}, {"formula": "Fe2O3", "space_group": "R-3c", "share_of_atoms": 0.357, "formation_energy_eV_per_atom": -1.703, "structure_is_from": "the Materials Project"}, {"formula": "CuO", "space_group": "C2/c", "share_of_atoms": 0.143, "formation_energy_eV_per_atom": -0.845, "structure_is_from": "the Materials Project"}], "energy_above_that_mixture_meV_per_atom": 80}, "notes_on_the_results": {"notes": ["Through its 6 O, Cu1 shares edges with 2 Cu and 4 Fe, and corners with 6 Cu (Cu–O–Cu 113 to 125°). Through its 4 O, Cu2 shares corners with 6 Cu (Cu–O–Cu 113 to 125°) and 6 Fe. Through its 6 O, Fe shares edges with 4 Cu and 2 Fe, and corners with 6 Cu.", "Another structure of this formula, one from Alexandria in space group I4_1/amd, lies 15 meV per atom below the crystal. That structure has a formation energy of −1.041 eV per atom and 11.0 Å³ per atom, and is listed with 14 atoms in its primitive cell. On its own mesh of k-points, that structure's gap is zero in r²SCAN+U (a full calculation may find another magnetic order, and a gap that differs by about 1 eV).", "In its magnetic order, a distortion shifts atoms by up to 0.02 Å, which is averaged out in the structure that is given.", "Occupations of the d shells' natural orbitals, out of 1 for each spin, with U = 2.5 eV on Fe: Fe, majority 1.00 × 3, 0.99, 0.98 and minority 0.28, 0.27, 0.09 × 2, 0.08.", "The electrons with a U may settle in several states, and this is the lowest that a search found in this cell.", "The crystal has moments on Cu, which has no U, and in our tests on such compounds so narrow a gap in r²SCAN+U was typically a seventh of HSE06's."]}, "run_times": {"relaxation_and_ground_state": ["The learned potential PET-OMat, first guess at the structure, which DFT may not use (14 atoms): 13 s on 4 vCPUs (AMD EPYC).", "r²SCAN+U single point, 2 runs (14 atoms, spin-polarised): 33 s (4×4×4 k-mesh) and 69 s (192 k-points, light settings) on 4 vCPUs (AMD EPYC).", "r²SCAN+U single point (14 atoms, 192 k-points, spin-polarised, light settings): 20 s on 16 vCPUs (AMD EPYC).", "r²SCAN+U search for the lowest filling of the orbitals, 3 runs (spin-polarised, light settings): from 14 s (14 atoms, 16 k-points) to 37 s (28 atoms, 8 k-points) on 4 vCPUs, summing to 68 s.", "r²SCAN+U single point, 4 runs (14 atoms, spin-polarised): from 15 s (4×4×4 k-mesh) to 93 s (9×9×9 k-mesh) on 4 vCPUs (Intel Xeon), summing to 3.5 min.", "r²SCAN+U relaxation, 3 runs (14 atoms, spin-polarised): from 47 s (300 k-points, 4 steps) to 5.5 min (300 k-points, 9 steps) on 4 vCPUs (AMD EPYC), summing to 7.5 min.", "r²SCAN+U relaxation (14 atoms, 288 k-points, spin-polarised, 3 steps): 18 s on 16 vCPUs (Intel Xeon).", "r²SCAN+U single point, 9 runs (light settings): from 11 s (14 atoms, 192 k-points) to 33 s (14 atoms, 192 k-points, spin-polarised) on 4 vCPUs (AMD EPYC), summing to 3.1 min.", "r²SCAN+U single point, 18 runs (spin-polarised): from 9 s (14 atoms, 192 k-points, light settings) to 71 s (28 atoms, 384 k-points) on 16 vCPUs (AMD EPYC), summing to 7.1 min.", "r²SCAN+U relaxation, 6 runs (spin-polarised): from 21 s (14 atoms, 294 k-points, 3 steps) to 76 s (28 atoms, 150 k-points, 6 steps) on 16 vCPUs (AMD EPYC), summing to 4.3 min.", "r²SCAN+U single point with band energies, 3 runs (28 atoms, 384 k-points, spin-polarised): from 54 s (bands at 8 k-points) to 1.9 min (bands at 170 k-points) on 16 vCPUs (AMD EPYC), summing to 4.0 min.", "Together these used 5.4 vCPU-hours."]}}